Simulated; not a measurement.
{"formula": "PbTiO3", "space_group": "P2_1/m", "property": "relaxed structure and formation energy", "method": {"name": "r²SCAN", "program": "dft", "known_error": "On oxides and halides in our tests, it missed measured formation enthalpies by 0.07 eV per atom and volumes by 1% on average. Its competing phases and elements may have used any of our builds. Put on one zero, their energies agreed within 0.13 meV per atom in nine of ten, but about one magnetic run in fifty ended in another state."}, "notes": ["A learned potential took the relaxation's first steps, and DFT finished it. No distortion of lower symmetry was looked for, except any that an order of spins or orbitals brings, so the crystal may be unstable against one.", "The values with spin–orbit coupling rest on a further run, with no atom moved. All the others leave it out. In our tests on four compounds of Pb, formation energies lay 0.12 eV per atom below measured enthalpies on average without the coupling, and 0.03 below with it.", "The hull is built from a list of measured and predicted phases of these elements, in the same method. Most of those were relaxed by a learned potential and then loosely by DFT, which in a few left the potential's cell as it was.", "In our tests the cohesive energies of 22 transition metals missed by 0.4 eV per atom on average, and a compound carries its elements' errors in proportion.", "Without spin–orbit coupling, which lowers free atoms of Tl, Pb, Bi and Po, the cohesive energy is too high.", "A label such as O1 counts that element's sites, in the structure's order.", "The formation energy is relative to fcc Pb, ω-Ti (lower in r²SCAN than its usual form) and O₂ molecules.", "In a wide-gap oxide of Ti, V, Nb, Ta, Mo or W, the gap in r²SCAN is typically 0 to 15% below the measured edge of absorption, by our tests.", "With spin–orbit coupling a gap in r²SCAN is usually too narrow, so it needn't be nearer the real one than the gap without."], "structure": {"cell": {"a": 6.2, "b": 3.839, "c": 6.677, "beta": 106.03}, "sites": [["Pb", "2e", 0.0757, 0.25, 0.2832], ["Ti", "2e", 0.4552, 0.25, 0.8094], ["O", "2e", 0.1678, 0.25, 0.6315], ["O", "2e", 0.5461, 0.25, 0.1196], ["O", "2e", 0.6721, 0.25, 0.687]], "relaxed_in": "r²SCAN", "before_relaxation": {"source": "a calculated one from the Alexandria database", "space_group": "P2_1/m", "cell": {"a": 6.261, "b": 3.88, "c": 7.081, "beta": 108.08}, "sites": [["Pb", "2e", 0.0696, 0.25, 0.2929], ["Ti", "2e", 0.4613, 0.25, 0.8179], ["O", "2e", 0.1756, 0.25, 0.6324], ["O", "2e", 0.5485, 0.25, 0.1159], ["O", "2e", 0.6834, 0.25, 0.712]]}}, "values": {"formation_energy_eV_per_atom": -2.525, "energy_above_hull_meV_per_atom": 19, "cohesive_energy_eV_per_atom": 5.73, "band_gap_eV": 3.39, "gap_is_direct": true, "least_direct_gap_eV": 3.39, "density_g_per_cm3": 6.59, "volume_Å3_per_atom": 15.28, "magnetic_order": "none", "formation_energy_with_spin_orbit_eV_per_atom": -2.465, "band_gap_with_spin_orbit_eV": 3.19, "least_direct_gap_with_spin_orbit_eV": 3.23, "dimensions_of_bonding": 3, "is_polar": false, "nearest_neighbours_Å": {"Ti–O": 1.76, "Pb–O": 2.24}, "neighbours": {"Pb": "5 O (1 at 2.24, 2 at 2.45 and 2 at 2.60 Å)", "Ti": "5 O at 1.76 to 1.99 Å", "O1": "1 Ti at 1.85 Å and 3 Pb (1 at 2.24 and 2 at 2.60 Å)", "O2": "3 Ti (2 at 1.98 and 1 at 1.99 Å)", "O3": "1 Ti at 1.76 Å and 2 Pb at 2.45 Å"}, "shortest_distances_of_other_pairs_Å": {"Ti–Ti": 3.11, "Pb–Ti": 3.65, "Pb–Pb": 3.8}, "lowest_mixture_of_other_formulas": [{"formula": "PbTi3O7", "space_group": "P2_1/m", "share_of_atoms": 0.733, "formation_energy_eV_per_atom": -2.979, "structure_is_from": "the Materials Project"}, {"formula": "PbO", "space_group": "P4/nmm", "share_of_atoms": 0.267, "formation_energy_eV_per_atom": -1.248, "structure_is_from": "the Materials Project"}], "energy_above_that_mixture_meV_per_atom": -8}, "measured": ["Measured on PbTiO3 (P4mm): density 7.9 g/cm³ (single crystal).", "Measured on TiPbO3 (P4mm): formation enthalpy -1191 kJ/mol (single crystal, 298 K, Knudsen effusion mass spectrometry with DSC heat capacities).", "Measured on PbTiO3 (tetragonal, P4mm): formation enthalpy -1145.2 kJ/mol (298 K).", "Measured on TiPbO3 (P4mm): volume 12.66 Å³/atom (90 K, diffraction).", "Measured on TiPbO3 (P4mm): volume 12.68 Å³/atom (298 K, diffraction)."], "notes_on_the_results": {"notes": ["Through its 5 O, Pb shares edges with 4 Pb, and corners with 5 Ti. Through its 5 O, Ti shares edges with 2 Ti, and corners with 5 Pb and 2 Ti (Ti–O–Ti 152°).", "The crystal lies 19 meV per atom above another structure of this formula, a measured one (COD 2107521) in space group P4mm. That structure has a formation energy of −2.544 eV per atom and 13.2 Å³ per atom, and is listed with 5 atoms in its primitive cell. On its own mesh of k-points, that structure's gap is 2.3 eV in r²SCAN.", "No moments survive from a start with parallel spins.", "The band gap is direct, at the zone-boundary point k = (0.5, 0, 0). Here k is in the reciprocal axes of the conventional cell."]}, "run_times": {"relaxation_and_ground_state": ["The learned potential PET-MAD, first guess at the structure, which DFT may not use (10 atoms): 14 s on 4 vCPUs (Intel Xeon).", "r²SCAN single point, 2 runs (10 atoms): 5 s (36 k-points) and 10 s (60 k-points, spin-polarised) on 4 vCPUs (AMD EPYC).", "r²SCAN relaxation (10 atoms, 60 k-points, 10 steps): 21 s on 4 vCPUs (AMD EPYC).", "r²SCAN relaxation (10 atoms, 240 k-points, 2 steps): 9 s on 16 vCPUs (AMD EPYC).", "r²SCAN single point with band energies, 3 runs (10 atoms, 60 k-points): from 9 s (bands at 20 k-points) to 23 s (bands at 137 k-points) on 4 vCPUs (AMD EPYC), summing to 43 s.", "r²SCAN+SOC single point with band energies, 2 runs (10 atoms, 36 k-points): 7 s (with a search for the band edges over many further k-points) and 9 s (bands at 13 k-points) on 16 vCPUs (AMD EPYC).", "Together these used 13 vCPU-minutes."]}}